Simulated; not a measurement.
{"formula": "LiPt2Al", "space_group": "I4/mmm", "property": "optical response and colour of a metal", "method": {"name": "r²SCAN", "program": "dft", "known_error": "In our tests on 21 metals, its reflectance near 633 nm missed the measured one by 4 percentage points in the median, but by 19 to 28 in copper, TiN and AuAl₂, and in an earlier test by 38 in VN."}, "notes": ["The spectrum is that of independent particles, without local fields or spin–orbit coupling. The free electrons' damping isn't calculated, but taken as 0.1 eV. The transitions between bands are smeared by 0.1 eV, and their lifetimes, which would smooth peaks and dips, are left out.", "A reflectance is a flat surface's at normal incidence, and the colour is that of its mirror reflection in daylight. They and ε are means over polarisations. The film is free-standing and has that mean ε, and the sunlight is AM1.5G. The sphere is far smaller than the wavelength, and a value for a range is a mean over photon energy.", "The lowest plasmon is taken as the first energy at which ε₁ rises through zero with an ε₂ under 2, or under 5 if that zero is sharp. The strongest peak of energy loss can lie far higher. Over 8 eV ε₁ often grazes zero, so the plasmon can be many eV wide, and another zero could have counted. Its energy hasn't been tested against measurement."], "structure": {"cell": {"a": 4.074, "c": 6.427}, "sites": [["Li", "2a", 0, 0, 0], ["Pt", "4d", 0, 0.5, 0.25], ["Al", "2b", 0, 0, 0.5]], "relaxed_in": "r²SCAN", "starting_structure": "a calculated one from the Open Quantum Materials Database"}, "values": {"unscreened_plasma_energy_of_free_electrons_eV": 7.31, "least_unscreened_plasma_energy_over_polarisations_eV": 6.41, "polarisation_of_plasmon_and_onset": "along c", "lowest_plasmon_eV": 21.0, "interband_onset_eV": null, "reflectance_percent": {"450 nm": 57, "550 nm": 63, "633 nm": 67, "650 nm": 67}, "permittivity_at_633_nm": {"ε1": -9.9, "ε2": 17}, "interband_ε2": {"0.5 eV": 12, "0.75 eV": 18, "1 eV": 21, "1.25 eV": 23, "1.5 eV": 22, "2 eV": 16, "3 eV": 11, "5 eV": 5.6}, "plasmonic_quality_−ε1/ε2_at_633_nm": 0.57, "colour_CIELAB": {"L*": 84, "a*": 0, "b*": 6, "C*": 6}, "sunlight_absorbed_by_an_opaque_piece_percent": 32, "daylight_through_a_10_nm_film_percent": 27, "width_of_hyperbolic_range_eV": 0.0, "absorption_of_a_small_sphere_in_water_um2_per_um3": {"400 to 700 nm": 19, "700 to 1350 nm": 4.4}, "mean_interband_ε2_from_800_to_2500_nm": 20}, "ground_state": {"method": "r²SCAN", "program": "dft", "energy_above_hull_meV_per_atom": 0, "magnetic_order": "none"}, "notes_on_the_results": {"notes": ["The free electrons' plasma energy is 7.31 eV (6.4 across c and 8.9 along c). The plasmon is given for light polarised along c, where the crystal conducts best. That polarisation's ε₁ first rises through zero at 5.39 eV, but with an ε₂ of 4.2 that is too damped to count as a plasmon. With such a loss a zero counts only if its width is under a fifth of its energy, and this one's width is more than that energy. The lowest zero that is sharp, or has little loss, is the plasmon at 21.00 eV.", "Up to 8 eV, the mean ε₂ of the transitions between bands has a local peak of 23 at 1.2 eV. For light polarised along c, the ε₂ of the transitions between bands is already over 1 at 0.3 eV, the lowest energy that is looked at, so no onset is given. A clear window, in which it stays under 1 just above the plasmon, is looked for only where the plasmon lies under 5 eV.", "At 633 nm, by axis, ε is −5.6 + 20i across c and −19 + 11i along c. Depending on the polarisation, it reflects 60% across c and 80% along c, a contrast of 20 points.", "The absorption of a small sphere of it in water has no strong, clear peak between 0.5 and 5 eV, but rises to 81 μm² per μm³ by 5 eV. The sphere's plasmon needs ε₁ near −3.5 and a small ε₂.", "From 5.40 eV to 6.50 eV, ε₁ is negative for one polarisation and positive for another. But to count as hyperbolic it has to be larger in size than ε₂ in both, and no such range is 0.05 eV wide. Within that stretch it comes nearest at 6.29 eV, where ε is −0.30 + 4.1i across c and 0.30 + 4.3i along c."]}, "run_times": {"this_property": ["r²SCAN single point with independent-particle optics (4 atoms, 1,152 k-points, 288-point k-mesh for the optics, 51 bands, k·p interpolation between the k-points): 69 s on 4 vCPUs (Intel Xeon)."]}}